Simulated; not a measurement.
{"formula": "Hf3Ti3CoAs2", "space_group": "P-62m", "property": "orbital make-up of the electronic states", "method": {"name": "r²SCAN, with Löwdin's projections of the states", "program": "our DFT code", "known_error": "In our tests on 61 crystals, our DFT code and VASP agreed within 0.05 eV on a centre and 1 point on a share nine times in ten, but another choice of orbitals often changes a share by 10 to 60% of itself, and typically moves a centre by 0.1 eV, or by 0.3 for an early metal's d and 0.7 for a metal's p."}, "notes": ["Our DFT code projects the states on free atoms' orbitals, made orthogonal by Löwdin's method, and our own script averages over energy, so counts and shares are approximate.", "A shell's centre is the mean energy of the middle 80% of its filled states, over all its element's atoms, and its marks are the means around their 10% and 90% points. Its count includes its share of the bonds, so a formally empty shell has one too.", "Energies are from the Fermi level, and states are counted down to −12 eV, or −17 for Hf 5d, Ti 3d, As 4s and As 4p. A shell may have gaps between its marks, so its centre is a mean and needn't be a level. Weight in a distant band can pull a mark far out, and the centre too.", "Densities of states are of both spins, and are converged to about 5%, except beside narrow peaks and in dips. Those at the Fermi level are averaged over about 0.1 eV, so beside a steep edge they take in its tail.", "The rest of the states lies in shells that aren't named, such as most elements' outer s, or in no orbital, as between the atoms. Most metals' empty p shells aren't projected on, so their neighbours' counts and shares take in part of that weight.", "These states are calculated without spin–orbit coupling, which would split Hf 5d.", "The remaining notes are on the crystal's structure and ground state.", "r²SCAN puts the magnetic metals Cr, Fe and Co too low in energy beside many of their compounds, so one that has been made can seem unstable, most of all where that element is among its competing phases."], "structure": {"cell": {"a": 7.123, "c": 3.471}, "sites": [["Hf", "3f", 0.4067, 0, 0], ["Ti", "3g", 0.7589, 0, 0.5], ["Co", "1a", 0, 0, 0], ["As", "2d", "1/3", "2/3", 0.5]], "relaxed_in": "r²SCAN", "starting_structure": "a calculated one from the Open Quantum Materials Database"}, "values": {"filled_shells": {"Hf 5d": {"electrons_per_atom": 3.2, "centre_eV": -2.21, "lower_mark_eV": -6.6, "upper_mark_eV": -0.4}, "Ti 3d": {"electrons_per_atom": 2.9, "centre_eV": -1.51, "lower_mark_eV": -3.8, "upper_mark_eV": -0.2}, "Co 3d": {"electrons_per_atom": 7.8, "centre_eV": -2.17, "lower_mark_eV": -2.7, "upper_mark_eV": -0.7}, "As 4s": {"electrons_per_atom": 1.5, "centre_eV": -12.13, "lower_mark_eV": -12.8, "upper_mark_eV": -9.6}, "As 4p": {"electrons_per_atom": 3.8, "centre_eV": -4.25, "lower_mark_eV": -6.0, "upper_mark_eV": -2.0}}, "states_at_the_fermi_level_per_eV_per_atom": 0.76, "mean_states_per_eV_per_atom_in_ranges_from_the_fermi_level": {"−1.5 to 0 eV": 0.92, "−0.3 to 0 eV": 0.96, "0 to 0.3 eV": 0.67, "0 to 1.5 eV": 0.72}, "shares_at_the_fermi_level_percent": {"Ti 3d": 49, "Hf 5d": 30, "Co 3d": 11, "As 4p": 1, "the rest": 8}, "states_at_the_fermi_level_per_eV_per_atom_of_its_element": {"Hf 5d": 0.69, "Ti 3d": 1.12, "Co 3d": 0.75, "As 4s": 0.006, "As 4p": 0.048}}, "ground_state": {"method": "r²SCAN", "program": "our DFT code", "energy_above_hull_meV_per_atom": 13, "magnetic_order": "none"}, "notes_on_the_results": {"notes": ["Within 1.5 eV of the Fermi level the density of states, per eV and atom and averaged over about 0.1 eV, is highest (1.22) at −0.30 eV. It stays above half of that from −0.88 to +0.23 eV. Within 1.5 eV of the Fermi level it is lowest (0.54) at −0.95 eV."]}, "run_times": {"this_property": ["Our DFT code, r²SCAN single point with density of states (9 atoms, 360 k-points, 2,299-point k-mesh for the density of states): 29 s on 16 vCPUs (AMD EPYC)."]}}